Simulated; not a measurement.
{"formula": "Hf2RhAl3", "space_group": "P6_3/mmc", "property": "optical response and colour of a metal", "method": {"name": "r²SCAN", "program": "dft", "known_error": "In our tests on 21 metals, its reflectance near 633 nm missed the measured one by 4 percentage points in the median, but by 19 to 28 in copper, TiN and AuAl₂, and in an earlier test by 38 in VN."}, "notes": ["The spectrum is that of independent particles, without local fields or spin–orbit coupling. The free electrons' damping isn't calculated, but taken as 0.1 eV. The transitions between bands are smeared by 0.1 eV, and their lifetimes, which would smooth peaks and dips, are left out.", "A reflectance is a flat surface's at normal incidence, and the colour is that of its mirror reflection in daylight. They and ε are means over polarisations. The film is free-standing and has that mean ε, and the sunlight is AM1.5G. The sphere is far smaller than the wavelength, and a value for a range is a mean over photon energy.", "These are the figures of the magnetic order that is given, and can change much with that order. The plasma energy and colour can be far off if the moments are false.", "The lowest plasmon is taken as the first energy at which ε₁ rises through zero with an ε₂ under 2, or under 5 if that zero is sharp. The strongest peak of energy loss can lie far higher. Over 8 eV ε₁ often grazes zero, so the plasmon can be many eV wide, and another zero could have counted. Its energy hasn't been tested against measurement.", "The remaining notes are on the crystal's structure and ground state.", "r²SCAN can give a metal moments that are too large, or that the real one lacks, and can choose the wrong order."], "caution": "The crystal's structure or ground state is in some doubt; see the notes after the results.", "structure": {"cell": {"a": 5.262, "c": 8.337}, "sites": [["Hf", "4f", "1/3", "2/3", 0.0622], ["Rh", "2a", 0, 0, 0], ["Al", "6h", 0.8321, 0.6642, 0.25]], "relaxed_in": "r²SCAN", "starting_structure": "a calculated one from the Alexandria database"}, "values": {"unscreened_plasma_energy_of_free_electrons_eV": 3.4, "least_unscreened_plasma_energy_over_polarisations_eV": 2.53, "polarisation_of_plasmon_and_onset": "along c", "lowest_plasmon_eV": 18.28, "interband_onset_eV": null, "reflectance_percent": {"450 nm": 45, "550 nm": 51, "633 nm": 53, "650 nm": 53}, "permittivity_at_633_nm": {"ε1": 1.3, "ε2": 21}, "interband_ε2": {"0.5 eV": 49, "0.75 eV": 37, "1 eV": 33, "1.25 eV": 27, "1.5 eV": 23, "2 eV": 20, "3 eV": 14, "5 eV": 8.3}, "colour_CIELAB": {"L*": 77, "a*": 0, "b*": 6, "C*": 6}, "sunlight_absorbed_by_an_opaque_piece_percent": 45, "daylight_through_a_10_nm_film_percent": 25, "width_of_hyperbolic_range_eV": 0.0, "absorption_of_a_small_sphere_in_water_um2_per_um3": {"400 to 700 nm": 15, "700 to 1350 nm": 5.6}, "mean_interband_ε2_from_800_to_2500_nm": 32}, "ground_state": {"method": "r²SCAN", "program": "dft", "energy_above_hull_meV_per_atom": 0, "magnetic_order": "ferromagnetic"}, "notes_on_the_results": {"notes": ["The free electrons' plasma energy is 3.40 eV (2.5 across c and 4.7 along c). The plasmon is given for light polarised along c, where the crystal conducts best. That polarisation's ε₁ first rises through zero at 1.50 eV, but with an ε₂ of 21 that is too damped to count as a plasmon. The lowest zero that is sharp, or has little loss, is the plasmon at 18.28 eV.", "For light polarised along c, the ε₂ of the transitions between bands is already over 1 at 0.3 eV, the lowest energy that is looked at, so no onset is given. A clear window, in which it stays under 1 just above the plasmon, is looked for only where the plasmon lies under 5 eV.", "At 633 nm, by axis, ε is 2.0 + 20i across c and −0.15 + 23i along c. Depending on the polarisation, it reflects 52% across c and 56% along c, a contrast of 4 points.", "The absorption of a small sphere of it in water has no strong, clear peak between 0.5 and 5 eV, but rises to 53 μm² per μm³ by 5 eV. The sphere's plasmon needs ε₁ near −3.5 and a small ε₂.", "From 0.54 eV to 1.49 eV, ε₁ is negative for one polarisation and positive for another, and that is the widest of several such stretches. But to count as hyperbolic it has to be larger in size than ε₂ in both, and no such range is 0.05 eV wide. Within that stretch it comes nearest at 0.84 eV, where ε is 7.1 + 39i across c and −21 + 30i along c.", "The remaining notes are on the crystal's structure and ground state.", "Learned potentials relaxed some other structures of this formula and put them higher, and DFT didn't calculate them, so one may still be lower."]}, "run_times": {"this_property": ["r²SCAN single point with independent-particle optics (12 atoms, 600 k-points, 170 bands, k·p interpolation between the k-points, spin-polarised): 2.5 min on 16 vCPUs (Intel Xeon)."]}}